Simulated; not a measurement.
{"material": "amorphous Si₈₀N₁₁H₉ at 2.501 g/cm³", "family": "covalent amorphous films", "design": {"base": "Si", "second": "H", "second_percent": 9, "third": "N", "third_percent": 11, "fourth": null, "fourth_percent": 0, "packing": 105}, "nominal_atomic_percent": {"H": 9.0, "N": 11.0, "Si": 80.0}, "method": "One cell of this glass, which learned potentials quenched from the melt and DFT then relaxed. One cell's values scatter about the glass's. Springs hindered gas molecules from forming while it was hot, and where there is Si they also hinder any O from bonding to C or H. The density is an input. So fast a quench leaves far more dangling bonds than a real film has, and the composition may really crystallise or unmix. VASP then calculated the cells in r²SCAN+rVV10 at one k-point, without spin. A cell counts as relaxed if no force is over 0.15 eV/Å. A learned potential proposes how the ions follow a strain or a field, and directions in which it slides are pinned. That can leave one cell's modulus a fifth too high. The moduli are Voigt's averages, an upper bound. Neighbours are counted within 0.4 Å of the sum of their covalent radii but not across four-membered rings, and their means are over the atoms other than hydrogen. The mean bond length averages each kind of bond's median, and leaves out bonds to hydrogen. The formation energy is from the elements' crystals and molecules, whose runs had their own cutoff and k-meshes, with no correction. The electrons' responses are plain r²SCAN's. The spectrum is of independent electrons on a finer mesh, with the empty bands raised by HSE06's shift. The index is at 633 nm, from ε∞ in a finite field, with that spectrum's dispersion. A defect's absorption can pull a cell's index below √ε∞.", "check_against_measurements": {"summary": "Against measurements on deposited films, at their measured densities, this method's mean error, and its root-mean-square error in a change, were: Young's modulus 15% high and 31% (9 cases, and 4 with no value); index 31% high and 76% (10 cases, and 7 with no value); dielectric constant κ 4% low and 23% (13 cases, and 1 with no value). Over amorphous materials of all sorts, they were 1% high and 2% for 50 bond lengths, and 1% high and 13% for 53 coordination numbers. The index did no better than predicting no change. No formation energy or thermal conductivity was compared.", "properties": {"Young's modulus": {"bar": "missed, with an error in a change of 31%, against a bar of 22% and 143% for predicting no change", "least_change_taken_as_resolved": "37%"}, "dielectric constant κ": {"bar": "missed, with an error in a change of 23%, against a bar of 15% and 40% for predicting no change", "least_change_taken_as_resolved": "27%"}, "mean bond length": {"bar": "missed, with an error in a change of 2.7% among films, against a bar of 2% and 22% for predicting no change", "least_change_taken_as_resolved": "4%"}, "mean coordination number": {"bar": "missed, with an error in a change of 13% (15% among films), against a bar of 10% and 69% for predicting no change", "least_change_taken_as_resolved": "17%"}}, "failed": {"refractive index": "an error in a change of 76%, against a bar of 3.5% and 18% for predicting no change"}}, "atoms_in_the_cell": {"H": 10, "N": 12, "Si": 88}, "density_g_per_cm3": 2.501, "youngs_modulus_gpa": 113.139, "mean_coordination": 3.9, "mean_bond_length_angstrom": 2.249, "formation_energy_ev_per_atom": 0.097, "pressure_gpa": 2.538, "bulk_modulus_gpa": 82.151, "shear_modulus_gpa": 44.527, "failures": [], "structure_from_the_learned_potential": {"cubic_cell_side_angstrom": 12.072, "positions_angstrom": {"H": [[8.15, 4.691, 4.385], [3.581, 5.787, 3.941], [11.508, 2.957, 7.882], [5.021, 6.035, 2.465], [0.288, 6.943, 7.666], [3.188, 11.019, 8.06], [6.979, 6.694, 1.31], [5.415, 5.153, 4.36], [7.602, 4.91, 6.712], [1.56, 10.397, 4.052]], "N": [[8.115, 4.832, 9.273], [0.331, 8.487, 9.747], [8.299, 7.075, 5.551], [5.952, 7.792, 6.866], [5.904, 5.861, 4.893], [10.337, 5.245, 7.575], [8.16, 7.364, 8.309], [5.476, 10.44, 7.767], [5.287, 8.55, 1.781], [3.003, 9.455, 5.94], [4.813, 6.485, 11.96], [10.242, 6.814, 9.76]], "Si": [[10.328, 9.664, 1.914], [11.577, 2.409, 11.955], [1.898, 10.723, 5.475], [9.638, 11.509, 0.637], [5.206, 8.74, 8.141], [2.665, 5.963, 9.367], [6.897, 7.615, 9.566], [6.405, 5.307, 9.423], [10.706, 11.351, 4.697], [10.74, 9.228, 7.14], [4.403, 9.232, 4.886], [3.26, 7.039, 11.4], [11.103, 6.273, 11.168], [6.002, 2.584, 7.077], [0.189, 10.953, 7.025], [5.324, 1.389, 3.401], [9.055, 7.822, 4.197], [4.764, 4.417, 7.91], [9.531, 10.021, 10.646], [4.003, 9.411, 2.605], [7.222, 2.35, 11.016], [10.044, 7.691, 0.667], [8.72, 4.388, 1.755], [10.183, 4.285, 12.031], [4.383, 11.041, 10.846], [1.685, 1.455, 9.148], [9.597, 1.175, 8.545], [11.075, 4.104, 8.74], [6.627, 3.788, 0.859], [2.969, 0.863, 11.265], [4.626, 3.207, 2.028], [1.801, 8.655, 2.239], [1.248, 7.592, 8.591], [11.123, 0.941, 6.518], [8.353, 11.282, 9.123], [1.691, 1.683, 3.323], [7.516, 5.552, 5.39], [6.697, 9.416, 1.18], [5.795, 11.402, 0.514], [3.015, 9.339, 11.654], [1.948, 6.513, 1.239], [9.387, 2.603, 3.062], [5.954, 11.392, 9.149], [7.654, 0.628, 0.419], [7.563, 1.243, 2.681], [2.572, 0.919, 5.363], [11.035, 8.934, 4.816], [10.718, 1.264, 1.682], [5.695, 1.658, 9.219], [1.841, 11.272, 8.638], [5.614, 10.986, 6.101], [0.219, 4.934, 1.518], [8.533, 11.581, 3.832], [11.549, 1.129, 10.045], [1.221, 2.073, 6.849], [9.195, 6.048, 8.622], [1.192, 9.853, 10.366], [0.891, 7.714, 4.264], [1.206, 3.966, 3.67], [9.041, 3.519, 9.97], [8.049, 8.407, 11.58], [8.634, 10.154, 7.109], [3.662, 2.852, 9.392], [1.302, 4.338, 6.067], [0.579, 10.595, 1.488], [2.967, 8.401, 7.32], [10.009, 2.779, 5.332], [5.338, 4.911, 11.432], [8.248, 2.012, 6.703], [3.126, 5.861, 6.874], [7.664, 8.041, 6.824], [8.191, 9.527, 2.953], [2.247, 0.354, 1.386], [1.438, 3.657, 12.019], [11.643, 11.219, 11.345], [4.839, 1.106, 5.668], [5.519, 6.911, 1.398], [3.104, 5.007, 2.751], [7.76, 11.887, 5.928], [0.738, 4.938, 10.19], [3.697, 3.088, 11.834], [10.713, 8.429, 9.341], [11.03, 4.85, 6.001], [11.524, 5.894, 3.872], [0.021, 0.132, 3.094], [9.653, 6.344, 2.525], [4.933, 7.055, 5.659], [4.285, 11.708, 2.229]]}}, "structure_relaxed_by_dft": {"cubic_cell_side_angstrom": 12.072, "positions_angstrom": {"H": [[8.337, 4.573, 4.581], [3.551, 5.651, 4.042], [11.507, 2.975, 7.984], [4.836, 6.208, 2.598], [0.344, 6.858, 7.652], [3.248, 11.074, 8.066], [6.886, 6.603, 1.454], [5.627, 5.155, 4.18], [7.523, 4.989, 6.801], [1.649, 10.426, 4.034]], "N": [[8.05, 4.919, 9.331], [0.39, 8.446, 9.713], [8.403, 7.05, 5.59], [5.98, 7.821, 6.727], [6.094, 5.882, 4.713], [10.282, 5.219, 7.62], [8.103, 7.399, 8.309], [5.472, 10.425, 7.728], [5.231, 8.585, 1.698], [3.076, 9.411, 5.908], [4.739, 6.434, 12.043], [10.217, 6.862, 9.757]], "Si": [[10.281, 9.588, 2.018], [11.511, 2.407, 11.986], [1.978, 10.697, 5.463], [9.664, 11.415, 0.674], [5.202, 8.71, 8.042], [2.666, 5.836, 9.491], [6.819, 7.659, 9.54], [6.324, 5.365, 9.4], [10.638, 11.363, 4.658], [10.759, 9.225, 7.119], [4.475, 9.263, 4.811], [3.196, 7.006, 11.451], [10.997, 6.292, 11.205], [6.028, 2.652, 7.041], [0.295, 10.886, 7.033], [5.316, 1.403, 3.389], [9.03, 7.82, 4.18], [4.768, 4.533, 7.757], [9.486, 9.976, 10.654], [3.992, 9.483, 2.556], [7.194, 2.313, 10.98], [9.962, 7.666, 0.721], [8.673, 4.343, 1.836], [10.119, 4.3, 0.037], [4.436, 11.048, 10.811], [1.688, 1.46, 9.229], [9.692, 0.998, 8.471], [10.998, 4.092, 8.831], [6.605, 3.775, 0.836], [3.059, 0.921, 11.18], [4.591, 3.223, 1.998], [1.8, 8.705, 2.266], [1.318, 7.491, 8.586], [11.171, 0.83, 6.513], [8.32, 11.236, 9.123], [1.659, 1.637, 3.278], [7.606, 5.533, 5.435], [6.66, 9.433, 1.138], [5.835, 11.461, 0.486], [3.069, 9.335, 11.601], [1.872, 6.548, 1.321], [9.384, 2.557, 3.12], [5.935, 11.435, 9.079], [7.733, 0.629, 0.402], [7.558, 1.218, 2.674], [2.58, 0.918, 5.347], [10.966, 8.999, 4.73], [10.705, 1.231, 1.714], [5.614, 1.72, 9.182], [1.893, 11.278, 8.648], [5.624, 11.017, 6.067], [0.15, 4.965, 1.593], [8.47, 11.527, 3.819], [11.532, 1.116, 10.079], [1.288, 2.072, 6.896], [9.151, 6.099, 8.637], [1.22, 9.824, 10.341], [0.869, 7.784, 4.285], [1.171, 3.926, 3.67], [8.959, 3.64, 10.083], [7.987, 8.374, 11.574], [8.66, 10.148, 7.1], [3.599, 3.11, 9.25], [1.345, 4.35, 6.072], [0.693, 10.67, 1.444], [2.985, 8.305, 7.268], [10.064, 2.73, 5.395], [5.296, 4.91, 11.422], [8.28, 1.992, 6.77], [3.226, 5.959, 6.579], [7.695, 8.057, 6.794], [8.076, 9.472, 2.95], [2.286, 0.392, 1.276], [1.37, 3.652, 0.022], [11.652, 11.182, 11.359], [4.846, 1.137, 5.667], [5.437, 6.916, 1.466], [3.072, 5.008, 2.767], [7.78, 11.883, 5.938], [0.658, 4.976, 10.317], [3.643, 3.131, 11.822], [10.768, 8.449, 9.322], [11.057, 4.817, 6.092], [11.568, 5.892, 4.011], [0.011, 0.057, 3.088], [9.704, 6.285, 2.564], [5.054, 7.058, 5.441], [4.302, 11.762, 2.17]]}}, "run_times": ["melt and quenches on learned NEPs in LAMMPS, and an anneal on PET-MAD-S 1.6, 6 runs (109 to 110 atoms): 6,757 to 14,583 s each on 4 vCPUs (AMD EPYC).", "r²SCAN+rVV10 relaxation in VASP, 6 runs (109 to 110 atoms): 649 to 1,450 s each on 16 vCPUs (AMD EPYC).", "r²SCAN response to a field in VASP, 3 runs (109 to 110 atoms): 1,205 to 3,228 s each on 16 vCPUs (AMD EPYC, Intel Xeon).", "r²SCAN+rVV10 force constants in VASP, 3 runs (109 to 110 atoms): 844 to 1,434 s each on 16 vCPUs (AMD EPYC).", "r²SCAN+rVV10 elastic constants in VASP, 6 runs (109 to 110 atoms): 748 to 2,935 s each on 16 vCPUs (AMD EPYC, Intel Xeon).", "HSE06 levels in VASP, 4 runs (109 to 110 atoms): 125 to 174 s each on 16 vCPUs (AMD EPYC).", "r²SCAN optical spectrum in VASP, 4 runs (109 to 110 atoms): 558 to 1,126 s each on 16 vCPUs (AMD EPYC).", "r²SCAN response to a field in VASP, with no result: 105 s on 16 vCPUs (AMD EPYC)."]}